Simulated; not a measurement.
{"fragment": "HCO", "formula": "CHO", "covered_by": "CH2CHCHCH2*, 2 in the cell, or 1.8 a nm²", "face": "Mo(110)", "about": "Part of a network of reactions for the thermal atomic layer deposition of Mo on itself. The slab was cut from the crystal at rev-vdW-DF2's lattice (a = 3.149 Å), and is 6.7 Å thick, with its lowest 50% of atoms held. In rev-vdW-DF2's tests of this slab with Cl, CO and an adatom, a finer k-mesh than the energies' moved an energy of adsorption by up to 0.03 eV (1.5%), a wider cell (where the site was the same) by 0.02 eV (0.8%), and more held layers by 0.02 eV (0.9%), where the percentages are of those energies' mean size. ", "method": "Plane-wave PAW DFT in our DFT code. rev-vdW-DF2 made the structures and vibrations, from starts that learned potentials proposed, and r²SCAN+rVV10, optB88-vdW and RPBE are single points on those structures. optB88-vdW is close kin to rev-vdW-DF2, so their agreement shows little. RPBE has no dispersion, so it binds large fragments too weakly, to the slab and to each other. A star marks what is adsorbed. Energies are electronic, with no zero-point energy unless they say so. PET-MAD ran with D3 dispersion. The slab is Mo64, with its lowest 32 atoms held, in a cell of 1.12 nm² by 22.5 Å, with a dipole correction. Its k-mesh is 2×2 shifted for structures and 3×3 for energies, which are extrapolated from a Gaussian smearing of 0.2 eV. Each energy had a search for lower electronic states. rev-vdW-DF2's also tested for a magnet, and the other methods have spin only where it found one. In a bond or a structure the slab's atoms are marked (s) and the layer's (l), and z is from the slab's highest atom under the layer alone. Atoms count as bonded within 1.22 times the sum of their covalent radii plus 0.1 Å, and hollows of different stacking aren't told apart. Wavenumbers are with the slab held still, so by the reduced mass the stretch of a bond to one of its atoms is too low, by up to about half where that atom is much the lighter. The layer is held still too, so the stretch of a heavy atom's bond to one of its light atoms can be several times too low. The layer's copies are spectators, and whatever the equation names is added to them. Every structure has that same count, which stay whole on the slab but are arranged anew, and its energy is taken against the layer alone, as its own search arranged it, which needn't be the lowest way. What is added can squeeze the spectators into the rest of a small cell, which can cost more than on a wide face at this coverage. Only a metal atom that is added, bare or in a complex, may bond to spectators, and not if one of its ligands is their like. Any other bond to one counts as another species, and so as another step. Whether such a layer would form, or last at a process's temperature, isn't tested here.", "the_layer_alone_in_rev-vdW-DF2": {"copies_by_their_bonds": {"C to 2 Mo (×4); H to 1 Mo": 1, "C to 1 Mo; C to 2 Mo (×2); C to 3 Mo; H to 1 Mo (×2)": 1}}, "known_errors": ["Against 9 binding energies of H, O and small molecules on Ru, Rh and Ir, derived from measurements, the mean absolute error was 0.33 eV (29% of the mean size) in rev-vdW-DF2, 0.49 (43%) in r²SCAN+rVV10, 0.33 (29%) in optB88-vdW and 0.29 (25%) in RPBE. In rev-vdW-DF2, all of them were too strong. RPBE's error is mostly that of NH₃ and two alkanes, which it binds too weakly or not at all. In rev-vdW-DF2, 7 differences between them of over 0.2 eV (0.61 on average) were 25% off, and 100% had the right sign. So rev-vdW-DF2 missed our pass mark (0.2 eV and 25%, with differences under 50% off and 85% right in sign). Trends between faces are barely tested. No measured case had a halogen, a precursor or a large ligand, or was on Mo or a compound.", "That check is of clean faces. Among spectators only two values were checked, water's binding among O on Ru and CO's barrier to burning among O on Rh (with 0.44 of a layer, against the measured 0.5), and the mean absolute error was 0.18 eV (20% of the mean size) in rev-vdW-DF2, 0.33 (37%) in r²SCAN+rVV10, 0.18 (21%) in optB88-vdW and 0.27 (30%) in RPBE. These are too few for a pass.", "A lower arrangement may exist. A fragment that is no step's reactant has seldom had such a start.", "Of 161 random states and tops on covered faces, a search twice as long from another seed found one lower by over 0.1 eV for 29 (18%), by 1.12 eV at most, and only a higher one for 25. It found one for 1 of the 2 that had none.", "In 14 random cases with no spin in the narrower cells, VASP's r²SCAN+rVV10 gave the saddles' heights over their two ends within 0.008 eV of this program's on average (1.0% of their mean size), and 0.04 eV at worst."], "search": "The learned potential PET-MAD relaxed 72 starts, and then 32 changes to the lowest. Some were set aside, as it bonded to a spectator (5 starts); it broke up (4 starts); a spectator broke up (1 start). Another learned potential relaxed the lowest again. DFT relaxed 5 of the proposed structures.", "reaction": "CH4(g) + H2O(g) → HCO* + 2.5 H2(g)", "its_energy_eV": {"covered": {"rev-vdW-DF2": 0.15, "r²SCAN+rVV10": 0.19, "optB88-vdW": 0.1, "RPBE": 0.97, "range": "0.87 eV, 247% of their mean size (0.09 eV without RPBE)", "signs": "agree"}, "clean": {"rev-vdW-DF2": 0.19, "r²SCAN+rVV10": 0.25, "optB88-vdW": 0.16, "RPBE": 0.96}}, "rise_from_the_clean_face_eV": {"rev-vdW-DF2": -0.04, "r²SCAN+rVV10": -0.05, "optB88-vdW": -0.06, "RPBE": 0.01, "range": "0.07 eV, of values near zero (0.02 eV without RPBE)", "signs": "too near zero to tell"}, "in_rev-vdW-DF2": {"bonded": "C to 3 Mo; O to 2 Mo", "bonded_on_the_clean_face": "C to 3 Mo; O to 2 Mo", "bonds_to_the_slab_Å": {"C1–Mo(s)": [2.14, 2.34, 2.36], "O3–Mo(s)": [2.09, 2.17]}, "own_bonds_Å": {"C1–H2": 1.1, "C1–O3": 1.43}, "bader_charge_e": -1.23, "bader_charges_e": {"C1": -0.21, "H2": 0.04, "O3": -1.05}, "work_function_eV": {"the_layer_alone": 3.87, "with_it": 3.82}, "wavenumbers_cm-1": "176 279 312 396 481 655 848 1166 2928", "to_the_nearest_spectators_Å": ["O3–H(l) 2.39", "C1–H(l) 3.86"], "structure_Å": "C1 0.00 0.00 1.40; H2 0.40 -0.27 2.39; O3 -0.62 1.29 1.47; Mo(s) -1.12 -1.04 -0.10; Mo(s) 1.57 -0.89 -0.12; Mo(s) 0.78 1.67 -0.04; Mo(s) -2.06 1.61 -0.12; H(l) -1.02 3.42 2.48; H(l) -3.54 -0.67 2.80"}, "run_times": ["a search for a fragment's layers with the learned potential PET-MAD (114 atoms): 840 s on 16 vCPUs (AMD EPYC).", "anneals by molecular dynamics, and relaxations with a learned potential, and not DFT (84 atoms): 120 s on one shared H100.", "relaxations with a learned potential, and not DFT, 2 runs (84 to 87 atoms): 2 s each on one shared H100.", "rev-vdW-DF2 relaxation of a slab in our DFT code, 9 runs (84 to 87 atoms): 75 to 320 s each on 16 vCPUs (AMD EPYC, Intel Xeon).", "rev-vdW-DF2 single point on a slab in our DFT code, with a search for lower electronic states, 4 runs (84 to 87 atoms): 33 to 646 s each on 16 vCPUs (AMD EPYC, Intel Xeon).", "a search for a fragment's poses with the learned potential PET-MAD (67 atoms): 72 s on 16 vCPUs (AMD EPYC).", "a search for a fragment's poses among spectators with the learned potential PET-MAD (87 atoms): 242 s on 16 vCPUs (Intel Xeon).", "r²SCAN+rVV10 single point on a slab in our DFT code, with a search for lower electronic states, 2 runs (84 to 87 atoms): 126 to 206 s each on 16 vCPUs (AMD EPYC).", "optB88-vdW single point on a slab in our DFT code, with a search for lower electronic states, 2 runs (84 to 87 atoms): 53 to 70 s each on 16 vCPUs (AMD EPYC).", "RPBE single point on a slab in our DFT code, with a search for lower electronic states, 2 runs (84 to 87 atoms): 57 to 77 s each on 16 vCPUs (AMD EPYC, Intel Xeon).", "rev-vdW-DF2 force constants of an adsorbate by finite differences in our DFT code (87 atoms): 406 s on 16 vCPUs (Intel Xeon)."]}